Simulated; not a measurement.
{"formula": "ZnIn2Te2Se2", "space_group": "P1", "property": "electric field gradients and quadrupole couplings", "method": {"name": "r²SCAN+rVV10", "program": "dft", "known_error": "In our tests on 74 crystals, 83 quadrupole couplings of various elements lay typically 10% from the measured ones, and within 25% four times in five, though small ones can be far off."}, "notes": ["The gradients are for atoms at rest. Vzz is the tensor's principal value of largest size. A coupling is the size of eQVzz/h, for the isotope's tabulated quadrupole moment Q (Stone, IAEA, INDC(NDS)-0833, 2021). A site's number counts its element's sites in the structure's order.", "Spin–orbit coupling is left out, which can move the gradients at and beside In and Te. In our tests it moved some heavy elements' by next to nothing, and Bi's in Bi₂Se₃ by over half.", "The remaining notes are on the crystal's structure and ground state.", "The gap in r²SCAN+rVV10 is typically 20 to 30% too narrow, by our tests.", "With spin–orbit coupling a gap in r²SCAN+rVV10 is usually too narrow, so it needn't be nearer the real one than the gap without."], "values": {"sites": {"Zn": {"Vzz_1e21_V_per_m2": -0.82, "asymmetry": 0.67, "isotope": "67Zn", "quadrupole_coupling_size_MHz": 2.41, "highest_NQR_line_MHz": 0.673}, "In1": {"Vzz_1e21_V_per_m2": 0.73, "asymmetry": 0.42, "Vzz_axis": "at 56° to its shortest bond (to Se)", "isotope": "115In", "quadrupole_coupling_size_MHz": 13.7, "highest_NQR_line_MHz": 2.25}, "In2": {"Vzz_1e21_V_per_m2": -0.54, "asymmetry": 0.53, "Vzz_axis": "at 45° to its shortest bond (to Se)", "isotope": "115In", "quadrupole_coupling_size_MHz": 10.1, "highest_NQR_line_MHz": 1.64}, "Te1": {"Vzz_1e21_V_per_m2": -27.5, "asymmetry": 0.37}, "Te2": {"Vzz_1e21_V_per_m2": -27.2, "asymmetry": 0.38}, "Se1": {"Vzz_1e21_V_per_m2": -18.1, "asymmetry": 0.45}, "Se2": {"Vzz_1e21_V_per_m2": -17.7, "asymmetry": 0.42}}}, "structure": {"cell": {"a": 5.873, "b": 5.975, "c": 7.273, "alpha": 113.28, "beta": 113.78, "gamma": 89.95}, "sites": [["Zn", "1a", 0, 0, 0], ["In", "1a", 0.5018, 0.4708, 0.0062], ["In", "1a", 0.7307, 0.2332, 0.5034], ["Te", "1a", 0.1323, 0.6365, 0.7302], ["Te", "1a", 0.9264, 0.8531, 0.2739], ["Se", "1a", 0.344, 0.367, 0.2568], ["Se", "1a", 0.6118, 0.0805, 0.7504]], "relaxed_in": "r²SCAN+rVV10", "starting_structure": "a calculated one from the Open Quantum Materials Database"}, "ground_state": {"method": "r²SCAN+rVV10", "program": "dft", "energy_above_hull_meV_per_atom": 10, "magnetic_order": "none"}, "notes_on_the_results": {"notes": ["By Löwdin's projections, In1's p orbital along the axis of Vzz holds 0.53 electrons, and the two across it 0.57 each on average; In2's p orbital along the axis of Vzz holds 0.55 electrons, and the two across it 0.56 each on average. These counts move charge from anions to cations, so they compare only between sites with like neighbours, and to about 0.03 electron. In our tests an imbalance of under 0.2 electron followed the gradient poorly."]}, "run_times": {"this_property": ["r²SCAN+rVV10 single point with electric field gradients (7 atoms, 225 k-points): 16 s on 16 vCPUs (AMD EPYC).", "r²SCAN+rVV10 single point (7 atoms, 225 k-points): 24 s on 16 vCPUs (AMD EPYC).", "Together these used 11 vCPU-minutes."]}}